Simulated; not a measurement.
{"material": "amorphous Hf₀.₇Al₀.₃O₁.₃₅N₀.₃₄ on Si", "family": "amorphous insulators on silicon, germanium and other cubic channels", "design": {"channel": "Si", "host": "Hf", "guest": "Al", "share": 0.3, "nitrogen": 0.2}, "what": "band alignment of amorphous Hf₀.₇Al₀.₃O₁.₃₅N₀.₃₄ and Si(001), as the mean of 10 stacks", "method": "A stack is periodic, with two abrupt interfaces on Si(001), and has no native oxide, interlayer, hydrogen or fixed charge. The insulator has just enough extra anions to take the electrons of the faces' cut bonds. The insulator was melted and quenched between the faces by the learned potential PET-MAD, with every mass set to 25 u, under restraints that keep the channel whole, its back bonds free of anions, the anions apart and the film unpolarised. Then r²SCAN relaxed it for up to about eight steps at one k-point, with the channel's inner planes held, and lined up the two sides by the potentials at their atoms. The insulator's edges are medians over 6 cells of the glass alone, which PET-MAD quenched and r²SCAN relaxed. They are from PBE0 with 1/ε∞ of exact exchange, in one snapshot of PET-MAD's zero-point and 300 K vibrations. The channel's edges are HSE06's at r²SCAN's lattice, with the valence edge raised as spin–orbit coupling raises r²SCAN's. The code is our DFT code, but for the channel's lattice and spin–orbit shift and the glass's ε∞, which are VASP's. The optical permittivity is from r²SCAN in VASP.", "check_against_measurements": {"summary": "This method failed its check, against internal photoemission from one group on 12 channels and photoemission from seven groups on silicon. Between channels, a change in the insulator's conduction edge over the channel's valence edge was 0.68 eV off (root mean square), where 0.5 was allowed and predicting no change gives 0.70. A change of insulator was 0.69 eV off for electrons, against 0.64, and 0.87 for holes, against 0.92. Without silica, both were about twice as far off as predicting no change. Against internal photoemission, the conduction edges of insulators other than silica lay 0.5 eV too low on silicon, on average, and 0.5 eV too high on germanium. Barriers for holes were 0.7 eV too high on average, and Al₂O₃'s and HfO₂'s on silicon 0.9 to 2.3 eV too high. Nine of the alloy channels weren't compared, SiGe among them. The channel's gap, which the barrier for electrons subtracts, is unchecked, as are the density, the permittivity and the bonds.", "properties": {}}, "caveats": ["The potential feels no long-range field, and it sets where the ions near the interface end up, and so the interface's dipole. Melting eight pairs again in r²SCAN moved their mean barriers by up to 0.7 eV, and the standard errors leave that out.", "A stack has a gap if r²SCAN gives it over 0.3 eV at its one k-point. The others are averaged in, and the mean is unsound if they are the majority.", "By our own rule, a cell is partly crystallised if its cations' strongest Bragg peak is over half a perfect crystal's. Glassy ones have 0.15 to 0.4 of it, and some lie between.", "The hybrid's gaps of these glasses can miss those of real films by about 2 eV either way. Silica's is 9.9 eV against a measured 8.9 (Afanas'ev and Stesmans, 2000)."], "against_photoemission": "This very pair wasn't compared. In the check's Al₂Hf₂O₇ on Si, the insulator's conduction edge over the channel's valence edge is 0.76 eV below one group's measured value, and the barrier for holes is 1.77 eV above one group's measured value. Nitrogen moves the valence edge, and this design may miss by another amount.", "percent_of_stacks_with_a_gap": 80.0, "channel_gap_ev": 1.117, "values": {"electron_barrier_ev": 1.181, "hole_barrier_ev": 2.602, "insulator_gap_ev": 4.9, "density_g_cm3": 7.747, "optical_permittivity": 4.285}, "standard_errors_of_sampling": {"electron_barrier_ev": 0.152, "hole_barrier_ev": 0.163, "insulator_gap_ev": 0.124, "density_g_cm3": 0.09, "optical_permittivity": 0.051}, "standard_deviation_between_stacks_ev": 0.442, "with_the_glass_edges_from": {"r2scan": {"electron_barrier_ev": 0.669, "hole_barrier_ev": 1.819}, "hse06": {"electron_barrier_ev": 0.954, "hole_barrier_ev": 2.374}, "dielectric_dependent_pbe0_at_rest": {"electron_barrier_ev": 1.263, "hole_barrier_ev": 2.667}}, "partly_crystallised_but_counted_with_the_rest": {"stacks": "0 of 10", "cells_of_the_glass": "0 of 6"}, "definitions": "The barrier for holes is the channel's valence edge less the insulator's, and that for electrons is the insulator's conduction edge less the channel's. By our own rule, the glass's valence edge passes over one filled level for every 20 anions, which in oxides usually puts it 0.2 to 0.7 eV under the highest, and with nitrogen can put it further. Its conduction edge passes over up to as many empty levels that are spread over fewer than ten atoms.", "run_times": ["r²SCAN and HSE06 on the channel's crystal in our DFT code (8 atoms): 26 s on 16 vCPUs (Intel Xeon).", "melt, quench and vibrations of the glass with PET-MAD, 6 runs (107 atoms): 1,385 to 3,462 s each on 4 vCPUs (AMD EPYC, Intel Xeon).", "r²SCAN relaxation of the glass in our DFT code, 6 runs (107 atoms): 176 to 462 s each on 16 vCPUs (AMD EPYC, Intel Xeon).", "levels of the glass in our DFT code, once with HSE06 and twice with dielectric-dependent PBE0, 6 runs (107 atoms): 370 to 725 s each on 16 vCPUs (AMD EPYC, Intel Xeon).", "melt and quench of the insulator on the channel with PET-MAD, 10 runs (218 atoms): 1,037 to 1,689 s each on 16 vCPUs (AMD EPYC).", "r²SCAN relaxation of the stack in our DFT code, 10 runs (218 atoms): 164 to 442 s each on 16 vCPUs (Intel Xeon)."]}